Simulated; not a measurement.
{"formula": "Rh3Bi2As2", "space_group": "P2_1/c", "property": "Bader charges", "method": {"name": "r²SCAN, with Bader's analysis of the density", "program": "our DFT code", "known_error": "In our tests on over 100 crystals, our DFT code's and VASP's mean charges of an element differed by 0.01 e in the median, and by about 0.3 e at most, in perchlorates, where our DFT code's match a calculation with all the electrons."}, "notes": ["Sites are numbered by element in the order of the structure's list, and are given only where an element's atoms differ by 0.05 e or more.", "A Bader charge is not an oxidation state: in a salt it's usually smaller, and in an alloy it also counts how the atoms share the space.", "Our own script averages the atoms' charges, and gives any maximum of the density on a bond between two like atoms of a non-metal or metalloid to those atoms.", "Electrons between the atoms, as in an electride, count as an atom's unless the density has a maximum there.", "The values leave out spin–orbit coupling."], "values": {"mean_charges_e": {"Rh": -0.34, "Bi": 0.48, "As": 0.03}, "charges_of_unlike_sites_e": {"Rh1": -0.42, "Rh2": -0.3}, "mean_basin_volumes_Å3": {"Rh": 17.9, "Bi": 24.3, "As": 19.6}}, "structure": {"cell": {"a": 6.637, "b": 6.827, "c": 6.773, "beta": 112.71}, "sites": [["Rh", "2a", 0, 0, 0], ["Rh", "4e", 0.3137, 0.0323, 0.7999], ["Bi", "4e", 0.1433, 0.6524, 0.9009], ["As", "4e", 0.3603, 0.1566, 0.1518]], "relaxed_in": "r²SCAN", "starting_structure": "a calculated one from the Alexandria database"}, "ground_state": {"method": "r²SCAN", "program": "our DFT code", "energy_above_hull_meV_per_atom": 81, "magnetic_order": "none"}, "run_times": {"this_property": ["Our DFT code, r²SCAN single point with Bader charges (14 atoms, 336 k-points): 33 s on 16 vCPUs (Intel Xeon)."]}}